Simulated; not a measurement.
{"formula": "Y4InTe2Se", "space_group": "P2/m", "property": "plasma frequency and Fermi velocity", "method": {"name": "r²SCAN+rVV10", "program": "The DFT code and BoltzTraP2 26.3.1", "known_error": "In our tests on 28 metals, its plasma frequencies missed the measured ones by 13% in the median and were mostly too high, most of all in the magnets Fe and FeSn, at 1.7 and 2.6 times the measured."}, "notes": ["BoltzTraP2 interpolated the bands from 660 irreducible k-points. The sums over the Fermi surface are at 300 K, without spin–orbit coupling. The plasma frequency is Drude's, unscreened. All electrons are taken to have one mean free path λ, which isn't calculated. Correlations that make electrons heavier are left out."], "values": {"plasma_frequency_eV": 3.34, "rms_fermi_velocity_1e5_m_per_s": 5.42, "resistivity_times_mean_free_path_1e-16_ohm_m2": 25.5, "lowest_plasma_frequency_eV": 2.98, "highest_plasma_frequency_eV": 3.6, "resistivity_times_mean_free_path_along_best_axis_1e-16_ohm_m2": 22.6, "resistivity_times_mean_free_path_along_worst_axis_1e-16_ohm_m2": 29.4}, "structure": {"cell": {"a": 7.429, "b": 4.242, "c": 7.513, "beta": 108.98}, "sites": [["Y", "2m", 0.2574, 0, 0.7719], ["Y", "2n", 0.2464, 0.5, 0.2355], ["In", "1a", 0, 0, 0], ["Te", "1f", 0, 0.5, 0.5], ["Te", "1g", 0.5, 0, 0.5], ["Se", "1e", 0.5, 0.5, 0]], "relaxed_in": "r²SCAN+rVV10", "starting_structure": "a calculated one from the Alexandria database"}, "ground_state": {"method": "r²SCAN+rVV10", "program": "dft", "energy_above_hull_meV_per_atom": 46, "magnetic_order": "none"}, "notes_on_the_results": {"notes": ["The plasma frequency is 3.60 eV at 4° from [10−1], 3.40 along b and 2.98 at 3° from [101], with a root mean square of 3.34. On their own k-mesh, these sums have 0.41 states per eV and atom at the Fermi level.", "The resistivity times λ is 22.6 × 10⁻¹⁶ Ω m² along b, 25.2 at 5° from [10−1] and 29.4 at 4° from [101], with a harmonic mean of 25.5."]}, "run_times": {"this_property": ["r²SCAN+rVV10 single point with band energies, 5 runs (8 atoms, 224 k-points): from 11 s (bands at 275 k-points) to 19 s (bands at 660 k-points) on 16 vCPUs (AMD EPYC), summing to 68 s.", "BoltzTraP2, band interpolation and Boltzmann transport, 3 runs (8 atoms): from 3 s (4 bands, 100 irreducible k-points) to 7 s (5 bands, 660 irreducible k-points) on 4 vCPUs (Intel Xeon), summing to 14 s.", "Together these used 19 vCPU-minutes."]}}